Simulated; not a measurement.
{"series": "A film of polar (Pca2₁) Hf₀.₅Zr₀.₅O₂ (111), at the polar bulk's lattice, between Ru(0001) electrodes", "what_changes": "the film's thickness", "about": "These values are gathered from the members' own records, and the series may have further members that aren't given here. A pair of members is compared in the methods that have both. The methods disagree on it if two put it in opposite orders, each by more than any stated margin, and it's otherwise too close to tell if one is within that margin. Signs are counted likewise. A percentage is null where the mean size is within the margin. Agreement between methods doesn't show that they're right.", "quantities": [{"quantity": "the upward polarisation in the film's middle, as a share of the bulk's at the same strain, after relaxing from the upward state", "methods_and_checks": ["Each is a shorted, periodic stack at 0 K, relaxed in r²SCAN+rVV10 in VASP from one domain, with interfaces that the learned potential PET-MAD proposed. The other methods are single points on that structure. The electrodes are strained onto the film, by amounts and in cells that can differ between members. An alloy is one ordered arrangement. A stack with an electrode of pure Fe, Co or Ni has collinear spin, and any other has no spin, even if it's magnetic. The barriers' changes on switching also miss our mark. Eight are a mean of 0.7 eV (130%) from measured ones, which is worse than guessing no change. SrRuO₃'s screening length on BaTiO₃ is 2.1 and 3.4 times two measured ones. An electrode twice as thick moved two stacks' changes by 0.05 eV (14 and 10%). Faces of nearly the same energy can have very different barriers, and the search can miss a lower one. Between HfO₂, Hf₀.₅Zr₀.₅O₂ and ZrO₂ on one electrode, beyond the usual shift between those films, 30% of the barriers differed by over 0.25 eV (14% of their mean), and the worst by 2.5 eV, which can reverse the change on switching. So such a difference may come from the face that was found, and not from the film or electrode."], "members": [{"member": "4 cation planes", "note": "It has doubts on its thinness.", "r²SCAN+rVV10": 1.14}, {"member": "6 cation planes", "r²SCAN+rVV10": 1.09}, {"member": "8 cation planes", "r²SCAN+rVV10": 1.07}, {"member": "10 cation planes", "r²SCAN+rVV10": 1.05}]}, {"quantity": "the electron barrier at the top electrode, with the polarisation pointing towards it, with HSE06's band edges, in eV", "methods_and_checks": ["Each is a shorted, periodic stack at 0 K, relaxed in r²SCAN+rVV10 in VASP from one domain, with interfaces that the learned potential PET-MAD proposed. The other methods are single points on that structure. The electrodes are strained onto the film, by amounts and in cells that can differ between members. An alloy is one ordered arrangement. A stack with an electrode of pure Fe, Co or Ni has collinear spin, and any other has no spin, even if it's magnetic. A barrier is the distance from the Fermi level to the film's band edge, extrapolated to its outermost cations along the straight line of the electrostatic potential at its middle's atoms, whose slope is the field. In a polar (001) fluorite that line is fitted with a tail from each face, which falls to 31% a plane, so its field is the one that the middle would have without the faces' distortions. The values with HSE06's edges are r²SCAN+rVV10's, moved by HSE06's shift of the edge in the film's bulk, so for one bulk their changes are r²SCAN+rVV10's own. These ideal interfaces miss our marks against measured ones, which are rough, oxidised and full of defects. Our 52 barriers with HSE06's edges are a mean of 0.6 eV (28%) off, counting three that we couldn't calculate as wholly wrong, and their changes between electrodes 0.47 eV (94%), with 71% of signs right. In GaN the Fermi level always came out too near the valence band, by up to 1.2 eV. In our own tests, HSE06 in the whole stack differed from its edges alone by a mean of 0.15 eV, and by up to 0.7 (25%). An electrode twice as thick moved two stacks' barriers by up to 0.07 eV (3%), and Quantum ESPRESSO matched VASP's PBEsol barriers to a mean of 0.01 eV (under 1%). Faces of nearly the same energy can have very different barriers, and the search can miss a lower one. Between HfO₂, Hf₀.₅Zr₀.₅O₂ and ZrO₂ on one electrode, beyond the usual shift between those films, 30% of the barriers differed by over 0.25 eV (14% of their mean), and the worst by 2.5 eV, which can reverse the change on switching. So such a difference may come from the face that was found, and not from the film or electrode."], "members": [{"member": "6 cation planes", "HSE06's edges on r²SCAN+rVV10's line-up": 2.45}, {"member": "8 cation planes", "HSE06's edges on r²SCAN+rVV10's line-up": 2.47}, {"member": "10 cation planes", "HSE06's edges on r²SCAN+rVV10's line-up": 2.48}]}, {"quantity": "the electron barrier at the top electrode, with the polarisation pointing towards it, in eV", "methods_and_checks": ["Each is a shorted, periodic stack at 0 K, relaxed in r²SCAN+rVV10 in VASP from one domain, with interfaces that the learned potential PET-MAD proposed. The other methods are single points on that structure. The electrodes are strained onto the film, by amounts and in cells that can differ between members. An alloy is one ordered arrangement. A stack with an electrode of pure Fe, Co or Ni has collinear spin, and any other has no spin, even if it's magnetic. A barrier is the distance from the Fermi level to the film's band edge, extrapolated to its outermost cations along the straight line of the electrostatic potential at its middle's atoms, whose slope is the field. In a polar (001) fluorite that line is fitted with a tail from each face, which falls to 31% a plane, so its field is the one that the middle would have without the faces' distortions. These ideal interfaces miss our marks against measured ones, which are rough, oxidised and full of defects. Our 52 barriers with HSE06's edges are a mean of 0.6 eV (28%) off, counting three that we couldn't calculate as wholly wrong, and their changes between electrodes 0.47 eV (94%), with 71% of signs right. In GaN the Fermi level always came out too near the valence band, by up to 1.2 eV. In our own tests, HSE06 in the whole stack differed from its edges alone by a mean of 0.15 eV, and by up to 0.7 (25%). An electrode twice as thick moved two stacks' barriers by up to 0.07 eV (3%), and Quantum ESPRESSO matched VASP's PBEsol barriers to a mean of 0.01 eV (under 1%). Faces of nearly the same energy can have very different barriers, and the search can miss a lower one. Between HfO₂, Hf₀.₅Zr₀.₅O₂ and ZrO₂ on one electrode, beyond the usual shift between those films, 30% of the barriers differed by over 0.25 eV (14% of their mean), and the worst by 2.5 eV, which can reverse the change on switching. So such a difference may come from the face that was found, and not from the film or electrode."], "members": [{"member": "6 cation planes", "r²SCAN+rVV10": 2.02, "PBEsol": 1.74, "LDA": 1.68, "RPBE": 1.81, "TASK": 2.4}, {"member": "8 cation planes", "r²SCAN+rVV10": 2.05, "PBEsol": 1.75, "LDA": 1.71, "RPBE": 1.83, "TASK": 2.43}, {"member": "10 cation planes", "r²SCAN+rVV10": 2.06, "PBEsol": 1.75, "LDA": 1.72, "RPBE": 1.84, "TASK": 2.44}], "agreement": {"margin": 0.05, "all methods": {"on_each_member's_sign": {"agree": 3, "disagree": 0}, "on_each_pair's_order": {"agree": 0, "disagree": 0, "too_close_to_tell": 3}}, "PBEsol against r²SCAN+rVV10": {"on_each_member's_sign": {"agree": 3, "disagree": 0}, "on_each_pair's_order": {"agree": 0, "disagree": 0, "too_close_to_tell": 3}, "mean_difference": -0.297, "mean_absolute_difference_as_percent_of_the_mean_size": 14.5, "mean_absolute_difference_in_changes_between_members_as_percent_of_their_mean_size": null}, "LDA against r²SCAN+rVV10": {"on_each_member's_sign": {"agree": 3, "disagree": 0}, "on_each_pair's_order": {"agree": 0, "disagree": 0, "too_close_to_tell": 3}, "mean_difference": -0.34, "mean_absolute_difference_as_percent_of_the_mean_size": 16.6, "mean_absolute_difference_in_changes_between_members_as_percent_of_their_mean_size": null}, "RPBE against r²SCAN+rVV10": {"on_each_member's_sign": {"agree": 3, "disagree": 0}, "on_each_pair's_order": {"agree": 0, "disagree": 0, "too_close_to_tell": 3}, "mean_difference": -0.217, "mean_absolute_difference_as_percent_of_the_mean_size": 10.6, "mean_absolute_difference_in_changes_between_members_as_percent_of_their_mean_size": null}, "TASK against r²SCAN+rVV10": {"on_each_member's_sign": {"agree": 3, "disagree": 0}, "on_each_pair's_order": {"agree": 0, "disagree": 0, "too_close_to_tell": 3}, "mean_difference": 0.38, "mean_absolute_difference_as_percent_of_the_mean_size": 18.6, "mean_absolute_difference_in_changes_between_members_as_percent_of_their_mean_size": null}}}, {"quantity": "the electron barrier at the top electrode, with the polarisation pointing away from it, with HSE06's band edges, in eV", "methods_and_checks": ["Each is a shorted, periodic stack at 0 K, relaxed in r²SCAN+rVV10 in VASP from one domain, with interfaces that the learned potential PET-MAD proposed. The other methods are single points on that structure. The electrodes are strained onto the film, by amounts and in cells that can differ between members. An alloy is one ordered arrangement. A stack with an electrode of pure Fe, Co or Ni has collinear spin, and any other has no spin, even if it's magnetic. A barrier is the distance from the Fermi level to the film's band edge, extrapolated to its outermost cations along the straight line of the electrostatic potential at its middle's atoms, whose slope is the field. In a polar (001) fluorite that line is fitted with a tail from each face, which falls to 31% a plane, so its field is the one that the middle would have without the faces' distortions. The values with HSE06's edges are r²SCAN+rVV10's, moved by HSE06's shift of the edge in the film's bulk, so for one bulk their changes are r²SCAN+rVV10's own. These ideal interfaces miss our marks against measured ones, which are rough, oxidised and full of defects. Our 52 barriers with HSE06's edges are a mean of 0.6 eV (28%) off, counting three that we couldn't calculate as wholly wrong, and their changes between electrodes 0.47 eV (94%), with 71% of signs right. In GaN the Fermi level always came out too near the valence band, by up to 1.2 eV. In our own tests, HSE06 in the whole stack differed from its edges alone by a mean of 0.15 eV, and by up to 0.7 (25%). An electrode twice as thick moved two stacks' barriers by up to 0.07 eV (3%), and Quantum ESPRESSO matched VASP's PBEsol barriers to a mean of 0.01 eV (under 1%). Faces of nearly the same energy can have very different barriers, and the search can miss a lower one. Between HfO₂, Hf₀.₅Zr₀.₅O₂ and ZrO₂ on one electrode, beyond the usual shift between those films, 30% of the barriers differed by over 0.25 eV (14% of their mean), and the worst by 2.5 eV, which can reverse the change on switching. So such a difference may come from the face that was found, and not from the film or electrode."], "members": [{"member": "6 cation planes", "HSE06's edges on r²SCAN+rVV10's line-up": 2.24}, {"member": "8 cation planes", "HSE06's edges on r²SCAN+rVV10's line-up": 2.25}, {"member": "10 cation planes", "HSE06's edges on r²SCAN+rVV10's line-up": 2.25}]}, {"quantity": "the electron barrier at the top electrode, with the polarisation pointing away from it, in eV", "methods_and_checks": ["Each is a shorted, periodic stack at 0 K, relaxed in r²SCAN+rVV10 in VASP from one domain, with interfaces that the learned potential PET-MAD proposed. The other methods are single points on that structure. The electrodes are strained onto the film, by amounts and in cells that can differ between members. An alloy is one ordered arrangement. A stack with an electrode of pure Fe, Co or Ni has collinear spin, and any other has no spin, even if it's magnetic. A barrier is the distance from the Fermi level to the film's band edge, extrapolated to its outermost cations along the straight line of the electrostatic potential at its middle's atoms, whose slope is the field. In a polar (001) fluorite that line is fitted with a tail from each face, which falls to 31% a plane, so its field is the one that the middle would have without the faces' distortions. These ideal interfaces miss our marks against measured ones, which are rough, oxidised and full of defects. Our 52 barriers with HSE06's edges are a mean of 0.6 eV (28%) off, counting three that we couldn't calculate as wholly wrong, and their changes between electrodes 0.47 eV (94%), with 71% of signs right. In GaN the Fermi level always came out too near the valence band, by up to 1.2 eV. In our own tests, HSE06 in the whole stack differed from its edges alone by a mean of 0.15 eV, and by up to 0.7 (25%). An electrode twice as thick moved two stacks' barriers by up to 0.07 eV (3%), and Quantum ESPRESSO matched VASP's PBEsol barriers to a mean of 0.01 eV (under 1%). Faces of nearly the same energy can have very different barriers, and the search can miss a lower one. Between HfO₂, Hf₀.₅Zr₀.₅O₂ and ZrO₂ on one electrode, beyond the usual shift between those films, 30% of the barriers differed by over 0.25 eV (14% of their mean), and the worst by 2.5 eV, which can reverse the change on switching. So such a difference may come from the face that was found, and not from the film or electrode."], "members": [{"member": "6 cation planes", "r²SCAN+rVV10": 1.82, "PBEsol": 1.56, "LDA": 1.5, "RPBE": 1.62, "TASK": 2.18}, {"member": "8 cation planes", "r²SCAN+rVV10": 1.83, "PBEsol": 1.56, "LDA": 1.51, "RPBE": 1.63, "TASK": 2.19}, {"member": "10 cation planes", "r²SCAN+rVV10": 1.82, "PBEsol": 1.54, "LDA": 1.52, "RPBE": 1.63, "TASK": 2.19}], "agreement": {"margin": 0.05, "all methods": {"on_each_member's_sign": {"agree": 3, "disagree": 0}, "on_each_pair's_order": {"agree": 0, "disagree": 0, "too_close_to_tell": 3}}, "PBEsol against r²SCAN+rVV10": {"on_each_member's_sign": {"agree": 3, "disagree": 0}, "on_each_pair's_order": {"agree": 0, "disagree": 0, "too_close_to_tell": 3}, "mean_difference": -0.27, "mean_absolute_difference_as_percent_of_the_mean_size": 14.8, "mean_absolute_difference_in_changes_between_members_as_percent_of_their_mean_size": null}, "LDA against r²SCAN+rVV10": {"on_each_member's_sign": {"agree": 3, "disagree": 0}, "on_each_pair's_order": {"agree": 0, "disagree": 0, "too_close_to_tell": 3}, "mean_difference": -0.313, "mean_absolute_difference_as_percent_of_the_mean_size": 17.2, "mean_absolute_difference_in_changes_between_members_as_percent_of_their_mean_size": null}, "RPBE against r²SCAN+rVV10": {"on_each_member's_sign": {"agree": 3, "disagree": 0}, "on_each_pair's_order": {"agree": 0, "disagree": 0, "too_close_to_tell": 3}, "mean_difference": -0.197, "mean_absolute_difference_as_percent_of_the_mean_size": 10.8, "mean_absolute_difference_in_changes_between_members_as_percent_of_their_mean_size": null}, "TASK against r²SCAN+rVV10": {"on_each_member's_sign": {"agree": 3, "disagree": 0}, "on_each_pair's_order": {"agree": 0, "disagree": 0, "too_close_to_tell": 3}, "mean_difference": 0.363, "mean_absolute_difference_as_percent_of_the_mean_size": 19.9, "mean_absolute_difference_in_changes_between_members_as_percent_of_their_mean_size": null}}}, {"quantity": "the top electrode's electron barrier with the polarisation pointing away from it, less that with it pointing towards it, in eV", "methods_and_checks": ["Each is a shorted, periodic stack at 0 K, relaxed in r²SCAN+rVV10 in VASP from one domain, with interfaces that the learned potential PET-MAD proposed. The other methods are single points on that structure. The electrodes are strained onto the film, by amounts and in cells that can differ between members. An alloy is one ordered arrangement. A stack with an electrode of pure Fe, Co or Ni has collinear spin, and any other has no spin, even if it's magnetic. A barrier is the distance from the Fermi level to the film's band edge, extrapolated to its outermost cations along the straight line of the electrostatic potential at its middle's atoms, whose slope is the field. In a polar (001) fluorite that line is fitted with a tail from each face, which falls to 31% a plane, so its field is the one that the middle would have without the faces' distortions. A cubic electrode on a perovskite starts from one registry in both polarities, and otherwise each polarity has its own lowest interfaces. A change in their bonding can outweigh the imperfect screening, and reverse the sign. The barriers' changes on switching also miss our mark. Eight are a mean of 0.7 eV (130%) from measured ones, which is worse than guessing no change. SrRuO₃'s screening length on BaTiO₃ is 2.1 and 3.4 times two measured ones. An electrode twice as thick moved two stacks' changes by 0.05 eV (14 and 10%). Faces of nearly the same energy can have very different barriers, and the search can miss a lower one. Between HfO₂, Hf₀.₅Zr₀.₅O₂ and ZrO₂ on one electrode, beyond the usual shift between those films, 30% of the barriers differed by over 0.25 eV (14% of their mean), and the worst by 2.5 eV, which can reverse the change on switching. So such a difference may come from the face that was found, and not from the film or electrode."], "members": [{"member": "6 cation planes", "r²SCAN+rVV10": -0.21, "PBEsol": -0.19, "LDA": -0.18, "RPBE": -0.19, "TASK": -0.22}, {"member": "8 cation planes", "r²SCAN+rVV10": -0.22, "PBEsol": -0.19, "LDA": -0.2, "RPBE": -0.2, "TASK": -0.24}, {"member": "10 cation planes", "r²SCAN+rVV10": -0.24, "PBEsol": -0.2, "LDA": -0.21, "RPBE": -0.21, "TASK": -0.25}], "agreement": {"margin": 0.05, "all methods": {"on_each_member's_sign": {"agree": 3, "disagree": 0}, "on_each_pair's_order": {"agree": 0, "disagree": 0, "too_close_to_tell": 3}}, "PBEsol against r²SCAN+rVV10": {"on_each_member's_sign": {"agree": 3, "disagree": 0}, "on_each_pair's_order": {"agree": 0, "disagree": 0, "too_close_to_tell": 3}, "mean_difference": 0.03, "mean_absolute_difference_as_percent_of_the_mean_size": 13.4, "mean_absolute_difference_in_changes_between_members_as_percent_of_their_mean_size": null}, "LDA against r²SCAN+rVV10": {"on_each_member's_sign": {"agree": 3, "disagree": 0}, "on_each_pair's_order": {"agree": 0, "disagree": 0, "too_close_to_tell": 3}, "mean_difference": 0.0267, "mean_absolute_difference_as_percent_of_the_mean_size": 11.9, "mean_absolute_difference_in_changes_between_members_as_percent_of_their_mean_size": null}, "RPBE against r²SCAN+rVV10": {"on_each_member's_sign": {"agree": 3, "disagree": 0}, "on_each_pair's_order": {"agree": 0, "disagree": 0, "too_close_to_tell": 3}, "mean_difference": 0.0233, "mean_absolute_difference_as_percent_of_the_mean_size": 10.4, "mean_absolute_difference_in_changes_between_members_as_percent_of_their_mean_size": null}, "TASK against r²SCAN+rVV10": {"on_each_member's_sign": {"agree": 3, "disagree": 0}, "on_each_pair's_order": {"agree": 0, "disagree": 0, "too_close_to_tell": 3}, "mean_difference": -0.0133, "mean_absolute_difference_as_percent_of_the_mean_size": 6.0, "mean_absolute_difference_in_changes_between_members_as_percent_of_their_mean_size": null}}}, {"quantity": "the top electrode's effective screening length, in Å", "methods_and_checks": ["Each is a shorted, periodic stack at 0 K, relaxed in r²SCAN+rVV10 in VASP from one domain, with interfaces that the learned potential PET-MAD proposed. The other methods are single points on that structure. The electrodes are strained onto the film, by amounts and in cells that can differ between members. An alloy is one ordered arrangement. A stack with an electrode of pure Fe, Co or Ni has collinear spin, and any other has no spin, even if it's magnetic. A barrier is the distance from the Fermi level to the film's band edge, extrapolated to its outermost cations along the straight line of the electrostatic potential at its middle's atoms, whose slope is the field. In a polar (001) fluorite that line is fitted with a tail from each face, which falls to 31% a plane, so its field is the one that the middle would have without the faces' distortions. The effective screening length is ε₀ times the barrier's change on switching, over the displacement field's. A cubic electrode on a perovskite starts from one registry in both polarities, and otherwise each polarity has its own lowest interfaces. A change in their bonding can outweigh the imperfect screening, and reverse the sign. The barriers' changes on switching also miss our mark. Eight are a mean of 0.7 eV (130%) from measured ones, which is worse than guessing no change. SrRuO₃'s screening length on BaTiO₃ is 2.1 and 3.4 times two measured ones. An electrode twice as thick moved two stacks' changes by 0.05 eV (14 and 10%). Faces of nearly the same energy can have very different barriers, and the search can miss a lower one. Between HfO₂, Hf₀.₅Zr₀.₅O₂ and ZrO₂ on one electrode, beyond the usual shift between those films, 30% of the barriers differed by over 0.25 eV (14% of their mean), and the worst by 2.5 eV, which can reverse the change on switching. So such a difference may come from the face that was found, and not from the film or electrode."], "members": [{"member": "6 cation planes", "r²SCAN+rVV10": -0.026}, {"member": "8 cation planes", "r²SCAN+rVV10": -0.029}, {"member": "10 cation planes", "r²SCAN+rVV10": -0.031}]}, {"quantity": "the field along the polarisation, in MV/cm", "methods_and_checks": ["Each is a shorted, periodic stack at 0 K, relaxed in r²SCAN+rVV10 in VASP from one domain, with interfaces that the learned potential PET-MAD proposed. The other methods are single points on that structure. The electrodes are strained onto the film, by amounts and in cells that can differ between members. An alloy is one ordered arrangement. A stack with an electrode of pure Fe, Co or Ni has collinear spin, and any other has no spin, even if it's magnetic. A barrier is the distance from the Fermi level to the film's band edge, extrapolated to its outermost cations along the straight line of the electrostatic potential at its middle's atoms, whose slope is the field. In a polar (001) fluorite that line is fitted with a tail from each face, which falls to 31% a plane, so its field is the one that the middle would have without the faces' distortions. A cubic electrode on a perovskite starts from one registry in both polarities, and otherwise each polarity has its own lowest interfaces. A change in their bonding can outweigh the imperfect screening, and reverse the sign. The barriers' changes on switching also miss our mark. Eight are a mean of 0.7 eV (130%) from measured ones, which is worse than guessing no change. SrRuO₃'s screening length on BaTiO₃ is 2.1 and 3.4 times two measured ones. An electrode twice as thick moved two stacks' changes by 0.05 eV (14 and 10%). Faces of nearly the same energy can have very different barriers, and the search can miss a lower one. Between HfO₂, Hf₀.₅Zr₀.₅O₂ and ZrO₂ on one electrode, beyond the usual shift between those films, 30% of the barriers differed by over 0.25 eV (14% of their mean), and the worst by 2.5 eV, which can reverse the change on switching. So such a difference may come from the face that was found, and not from the film or electrode."], "members": [{"member": "6 cation planes", "r²SCAN+rVV10": 1.41, "PBEsol": 1.27, "LDA": 1.24, "RPBE": 1.26, "TASK": 1.5}, {"member": "8 cation planes", "r²SCAN+rVV10": 1.08, "PBEsol": 0.94, "LDA": 0.96, "RPBE": 0.96, "TASK": 1.14}, {"member": "10 cation planes", "r²SCAN+rVV10": 0.89, "PBEsol": 0.77, "LDA": 0.78, "RPBE": 0.79, "TASK": 0.95}], "agreement": {"margin": 0.3, "all methods": {"on_each_member's_sign": {"agree": 3, "disagree": 0}, "on_each_pair's_order": {"agree": 1, "disagree": 0, "too_close_to_tell": 2}}, "PBEsol against r²SCAN+rVV10": {"on_each_member's_sign": {"agree": 3, "disagree": 0}, "on_each_pair's_order": {"agree": 2, "disagree": 0, "too_close_to_tell": 1}, "mean_difference": -0.133, "mean_absolute_difference_as_percent_of_the_mean_size": 11.8, "mean_absolute_difference_in_changes_between_members_as_percent_of_their_mean_size": 3.8}, "LDA against r²SCAN+rVV10": {"on_each_member's_sign": {"agree": 3, "disagree": 0}, "on_each_pair's_order": {"agree": 1, "disagree": 0, "too_close_to_tell": 2}, "mean_difference": -0.133, "mean_absolute_difference_as_percent_of_the_mean_size": 11.8, "mean_absolute_difference_in_changes_between_members_as_percent_of_their_mean_size": 11.5}, "RPBE against r²SCAN+rVV10": {"on_each_member's_sign": {"agree": 3, "disagree": 0}, "on_each_pair's_order": {"agree": 1, "disagree": 0, "too_close_to_tell": 2}, "mean_difference": -0.123, "mean_absolute_difference_as_percent_of_the_mean_size": 10.9, "mean_absolute_difference_in_changes_between_members_as_percent_of_their_mean_size": 9.6}, "TASK against r²SCAN+rVV10": {"on_each_member's_sign": {"agree": 3, "disagree": 0}, "on_each_pair's_order": {"agree": 2, "disagree": 0, "too_close_to_tell": 1}, "mean_difference": 0.07, "mean_absolute_difference_as_percent_of_the_mean_size": 6.2, "mean_absolute_difference_in_changes_between_members_as_percent_of_their_mean_size": 5.8}}}]}